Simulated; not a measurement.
{"formula": "Fe2MnGe", "space_group": "Fm-3m", "property": "altermagnetism and spin splitting", "method": {"name": "r²SCAN", "program": "dft", "known_error": "Its classing of a given order agreed with a second analysis for all 137 antiferromagnets in our tests, so it is as sure as the calculated order and structure."}, "notes": ["The remaining notes are on the crystal's structure and ground state.", "r²SCAN puts the magnetic metals Cr, Fe and Co too low in energy beside many of their compounds, so one that has been made can seem unstable, most of all where that element is among its competing phases.", "r²SCAN can give a metal moments that are too large, or that the real one lacks, and can choose the wrong order."], "caution": "The crystal's structure or ground state is in some doubt; see the notes after the results.", "values": {"is_altermagnet": false, "largest_spin_moment_within_a_sphere_μB": 2.97}, "structure": {"cell": {"a": 5.791}, "sites": [["Fe", "8c", 0.25, 0.25, 0.25], ["Mn", "4a", 0, 0, 0], ["Ge", "4b", 0.5, 0.5, 0.5]], "relaxed_in": "r²SCAN", "starting_structure": "a calculated one from the Open Quantum Materials Database"}, "ground_state": {"method": "r²SCAN", "program": "dft", "energy_above_hull_meV_per_atom": 132, "magnetic_order": "antiferromagnetic"}, "notes_on_the_results": {"notes": ["In the calculated order, spins are opposed in half of the Fe–Mn pairs at 2.51 Å and in 1/3 of the Fe–Fe pairs at 2.90 Å. The real crystal's pattern can be another.", "It isn't an altermagnet, since a translation takes one spin's atoms to the other's, which makes the two spins' bands the same at every k-point. None of the orders that were searched is one.", "The remaining notes are on the crystal's structure and ground state.", "In its magnetic order, a distortion strains the crystal by up to 0.2% and shifts atoms by up to 0.04 Å, which is averaged out in the structure that is given."]}}